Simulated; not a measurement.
{"formula": "CaLaON", "space_group": "Pbcm", "property": "effective masses", "method": {"name": "r²SCAN without spin–orbit coupling or phonons, as the bare bands' conductivity masses, averaged over each edge's carriers at 300 K", "program": "The DFT code and BoltzTraP2 26.3.1", "known_error": "In our tests against HSE06 with spin–orbit coupling, r²SCAN's mean masses were 8% off for the electrons of 12 semiconductors and 13% off for the holes of nine, which were mostly too light."}, "notes": ["A carrier's mass is the harmonic mean over directions.", "The distance to the next band is the least at one k-point, among the states within 0.1 eV of the edge.", "Values are capped at 50 mₑ. A heavier mass is only rough, and the interpolation's noise can make it far too light.", "Coordinates of k are in the reciprocal axes of the conventional cell.", "The remaining notes are on the crystal's structure and ground state.", "The crystal's relaxation began in space group Pca2_1 with 16 atoms in the primitive cell, and ended within 0.03 Å of the higher symmetry of space group Pbcm.", "The gap in r²SCAN is typically 20 to 30% too narrow, by our tests."], "values": {"electron_mass_mₑ": 0.66, "electron_masses_by_direction_mₑ": {"along c": 0.39, "along b": 0.83, "along a": 1.4}, "electron_density_of_states_mass_mₑ": 0.75, "effective_density_of_conduction_states_at_300_K_per_cm3": 1.6e+19, "conduction_bottom_at": "zone-boundary point k = (0.5, 0, 0)", "distance_to_the_next_conduction_band_eV": 0.23, "hole_mass_mₑ": 0.92, "hole_masses_by_direction_mₑ": {"along c": 0.32, "along b": 7.5, "along a": "over 50"}, "hole_density_of_states_mass_mₑ": 3.8, "effective_density_of_valence_states_at_300_K_per_cm3": 1.8e+20, "valence_top_at": "zone-boundary point k = (0.5, 0, 0)", "distance_to_the_next_valence_band_eV": 0.0}, "structure": {"cell": {"a": 8.786, "b": 6.727, "c": 5.109}, "sites": [["Ca", "4d", 0.1149, 0.0765, 0.25], ["La", "4d", 0.3641, 0.5592, 0.25], ["O", "4d", 0.111, 0.4135, 0.25], ["N", "4d", 0.3663, 0.9185, 0.25]], "relaxed_in": "r²SCAN", "starting_structure": "a calculated one from the Open Quantum Materials Database"}, "ground_state": {"method": "r²SCAN", "program": "dft", "energy_above_hull_meV_per_atom": 106, "magnetic_order": "none"}, "notes_on_the_results": {"notes": ["Holes, whose edge lies at the zone-boundary point k = (0.5, 0, 0): 0.32 mₑ along c, 7.48 along b and 1100 along a, with a harmonic mean of 0.92. Their density-of-states mass, with all bands and valleys, is 3.78 mₑ. At the edge's own wavevector, the next band lies 0.08 eV lower. Among the states within 0.1 eV of the edge, that vertical distance falls to zero."]}, "run_times": {"this_property": ["r²SCAN single point with band energies (16 atoms, 36 k-points, bands at 40 k-points): 26 s on 4 vCPUs (Intel Xeon).", "r²SCAN single point with band energies, 5 runs (16 atoms, 36 k-points): from 6 s (bands at 118 k-points) to 39 s (bands at 320 k-points) on 16 vCPUs, summing to 1.8 min.", "BoltzTraP2, band interpolation and Boltzmann transport (16 atoms, 7 bands, 633 irreducible k-points): 14 s on 4 vCPUs (Intel Xeon).", "Together these used 31 vCPU-minutes."]}}